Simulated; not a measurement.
{"material": "amorphous Y₁O₀.₉₁N₀.₃₉ on 4H-SiC", "family": "amorphous insulators on GaN and silicon carbide", "design": {"channel": "4H-SiC", "host": "Y", "guest": null, "share": 0.5, "nitrogen": 0.3}, "what": "one periodic stack of amorphous Y₁O₀.₉₁N₀.₃₉ and 4H-SiC(0001), with two interfaces", "formula": "Y41C120H24N19O45Si120", "method": "Quenched from the melt with the learned potential PET-MAD, and partly relaxed in r²SCAN with the channel's inner planes held. The barriers use this stack's line-up, HSE06 edges for the channel, and dielectric-dependent PBE0 edges for the vibrating glass. The channel is two mirrored halves, whose backs are capped with hydrogen and face each other across a gap.", "check_against_measurements": {"summary": "Barriers for holes were compared with 18 photoemission values from three groups, mostly of simple oxides on GaN. A change of insulator within one group's values was 0.63 eV off, against 1.03 eV for predicting no change, but among the metal oxides alone it was hardly better than predicting no change. Barriers for electrons failed the same check (1.6 eV off, no better than no change), and oxynitrides, the interface's own dipole and the other properties are unchecked.", "properties": {"barrier for holes": {"bar": "missed, with an error in a change of 0.63 eV, where 0.5 was allowed and predicting no change gives 1.03", "least_change_taken_as_resolved": "0.65 eV"}}, "failed": {"barrier for electrons": "an error in a change of 1.63 eV, against a bar of 0.50 and 1.60 for predicting no change"}}, "known_limit": "Against 12 measured cases on GaN and SiC, ten of this method's conduction edges were within about 0.8 eV, as often high as low. MgO's was about 3 eV too low, and that of an oxide of Al and Ti 1.5 eV too high. So a change in the barrier for electrons between insulators was no better than predicting none.", "caveats": ["By our own rule, a cell is partly crystallised if its cations' strongest Bragg peak is over half a perfect crystal's. Glassy ones have 0.15 to 0.4 of it, and some lie between.", "The hybrid's gaps of these glasses can miss those of real films by about 2 eV either way. Silica's is 9.9 eV against a measured 8.9 (Afanas'ev and Stesmans, 2000), and MgO's barriers on GaN are 2.3 eV for holes and 0.1 for electrons, against a measured 1.2 and 2.8 (Supardan and colleagues, 2019)."], "quench_ps": 13.8, "partly_crystallised": false, "strongest_bragg_peak_of_the_cations": 0.292, "barriers_ev": {"electrons": 0.151, "holes": 0.152}, "r2scan_gap_at_one_k_point_ev": 0.699, "largest_force_left_ev_angstrom": 0.599, "structure_from_learned_potential": {"lattice_angstrom": [[9.228, 5.328, 0.0], [-9.228, 5.328, 0.0], [0.0, 0.0, 48.024]], "sites_fractional": [["Si", 0.0028, 0.5063, 0.5741], ["Si", 0.1683, 0.842, 0.5712], ["Si", 0.9977, 0.0135, 0.5727], ["Si", 0.1768, 0.338, 0.5723], ["Si", 0.338, 0.674, 0.5727], ["Si", 0.3402, 0.1674, 0.5707], ["Si", 0.504, 0.5028, 0.5675], ["Si", 0.6609, 0.8243, 0.574], ["Si", 0.5106, 0.0039, 0.5721], ["Si", 0.6716, 0.3434, 0.5711], ["Si", 0.8393, 0.6711, 0.5711], ["Si", 0.8301, 0.1639, 0.5633], ["C", 0.1686, 0.6704, 0.5589], ["C", 0.3404, 0.0025, 0.5579], ["C", 0.1726, 0.1712, 0.5583], ["C", 0.3357, 0.5057, 0.5581], ["C", 0.5028, 0.8344, 0.5581], ["C", 0.5028, 0.3349, 0.5569], ["C", 0.6713, 0.668, 0.5571], ["C", 0.8263, 0.9949, 0.5571], ["C", 0.6685, 0.1748, 0.5566], ["C", 0.8388, 0.5046, 0.5578], ["C", 0.0012, 0.8431, 0.5583], ["C", 0.0033, 0.3341, 0.5598], ["Si", 0.1669, 0.6676, 0.5193], ["Si", 0.3343, 0.9997, 0.5187], ["Si", 0.1677, 0.167, 0.5188], ["Si", 0.3339, 0.5011, 0.5184], ["Si", 0.5, 0.8331, 0.519], ["Si", 0.5005, 0.3337, 0.5178], ["Si", 0.6674, 0.6671, 0.5182], ["Si", 0.8314, 0.9974, 0.5178], ["Si", 0.666, 0.1678, 0.5174], ["Si", 0.8348, 0.5012, 0.5186], ["Si", 0.0002, 0.8354, 0.5189], ["Si", 0.0011, 0.3342, 0.5184], ["C", 0.1667, 0.5, 0.5052], ["C", 0.3333, 0.8333, 0.5052], ["C", 0.1667, 1.0, 0.5052], ["C", 0.3333, 0.3333, 0.5052], ["C", 0.5, 0.6667, 0.5052], ["C", 0.5, 0.1667, 0.5052], ["C", 0.6667, 0.5, 0.5052], ["C", 0.8333, 0.8333, 0.5052], ["C", 0.6667, 1.0, 0.5052], ["C", 0.8333, 0.3333, 0.5052], ["C", 0.0, 0.6667, 0.5052], ["C", 0.0, 0.1667, 0.5052], ["Si", 0.1667, 0.5, 0.4658], ["Si", 0.3333, 0.8333, 0.4658], ["Si", 0.1667, 1.0, 0.4658], ["Si", 0.3333, 0.3333, 0.4658], ["Si", 0.5, 0.6667, 0.4658], ["Si", 0.5, 0.1667, 0.4658], ["Si", 0.6667, 0.5, 0.4658], ["Si", 0.8333, 0.8333, 0.4658], ["Si", 0.6667, 1.0, 0.4658], ["Si", 0.8333, 0.3333, 0.4658], ["Si", 0.0, 0.6667, 0.4658], ["Si", 0.0, 0.1667, 0.4658], ["C", 0.1667, 0.6667, 0.4526], ["C", 0.3333, 0.0, 0.4526], ["C", 0.1667, 0.1667, 0.4526], ["C", 0.3333, 0.5, 0.4526], ["C", 0.5, 0.8333, 0.4526], ["C", 0.5, 0.3333, 0.4526], ["C", 0.6667, 0.6667, 0.4526], ["C", 0.8333, 0.0, 0.4526], ["C", 0.6667, 0.1667, 0.4526], ["C", 0.8333, 0.5, 0.4526], ["C", 0.0, 0.8333, 0.4526], ["C", 0.0, 0.3333, 0.4526], ["Si", 0.1667, 0.6667, 0.4133], ["Si", 0.3333, 0.0, 0.4133], ["Si", 0.1667, 0.1667, 0.4133], ["Si", 0.3333, 0.5, 0.4133], ["Si", 0.5, 0.8333, 0.4133], ["Si", 0.5, 0.3333, 0.4133], ["Si", 0.6667, 0.6667, 0.4133], ["Si", 0.8333, 0.0, 0.4133], ["Si", 0.6667, 0.1667, 0.4133], ["Si", 0.8333, 0.5, 0.4133], ["Si", 0.0, 0.8333, 0.4133], ["Si", 0.0, 0.3333, 0.4133], ["C", 1.0, 0.5, 0.4004], ["C", 0.1667, 0.8333, 0.4004], ["C", 0.0, 0.0, 0.4004], ["C", 0.1667, 0.3333, 0.4004], ["C", 0.3333, 0.6667, 0.4004], ["C", 0.3333, 0.1667, 0.4004], ["C", 0.5, 0.5, 0.4004], ["C", 0.6667, 0.8333, 0.4004], ["C", 0.5, 1.0, 0.4004], ["C", 0.6667, 0.3333, 0.4004], ["C", 0.8333, 0.6667, 0.4004], ["C", 0.8333, 0.1667, 0.4004], ["Si", 1.0, 0.5, 0.3609], ["Si", 0.1667, 0.8333, 0.3609], ["Si", 0.0, 0.0, 0.3609], ["Si", 0.1667, 0.3333, 0.3609], ["Si", 0.3333, 0.6667, 0.3609], ["Si", 0.3333, 0.1667, 0.3609], ["Si", 0.5, 0.5, 0.3609], ["Si", 0.6667, 0.8333, 0.3609], ["Si", 0.5, 1.0, 0.3609], ["Si", 0.6667, 0.3333, 0.3609], ["Si", 0.8333, 0.6667, 0.3609], ["Si", 0.8333, 0.1667, 0.3609], ["C", 0.1667, 0.6667, 0.3478], ["C", 0.3333, 0.0, 0.3478], ["C", 0.1667, 0.1667, 0.3478], ["C", 0.3333, 0.5, 0.3478], ["C", 0.5, 0.8333, 0.3478], ["C", 0.5, 0.3333, 0.3478], ["C", 0.6667, 0.6667, 0.3478], ["C", 0.8333, 0.0, 0.3478], ["C", 0.6667, 0.1667, 0.3478], ["C", 0.8333, 0.5, 0.3478], ["C", 0.0, 0.8333, 0.3478], ["C", 0.0, 0.3333, 0.3478], ["H", 0.1667, 0.6667, 0.3255], ["H", 0.3333, 0.0, 0.3255], ["H", 0.1667, 0.1667, 0.3255], ["H", 0.3333, 0.5, 0.3255], ["H", 0.5, 0.8333, 0.3255], ["H", 0.5, 0.3333, 0.3255], ["H", 0.6667, 0.6667, 0.3255], ["H", 0.8333, 0.0, 0.3255], ["H", 0.6667, 0.1667, 0.3255], ["H", 0.8333, 0.5, 0.3255], ["H", 0.0, 0.8333, 0.3255], ["H", 0.0, 0.3333, 0.3255], ["Si", 0.9997, 0.5015, 0.0024], ["Si", 0.1673, 0.838, 0.9999], ["Si", 0.0007, 0.004, 0.9967], ["Si", 0.1597, 0.3321, 0.998], ["Si", 0.3374, 0.678, 0.0012], ["Si", 0.3324, 0.1723, 0.9973], ["Si", 0.4963, 0.5049, 0.9983], ["Si", 0.6693, 0.8362, 0.0013], ["Si", 0.4991, 0.0088, 0.9998], ["Si", 0.672, 0.3372, 0.9986], ["Si", 0.8331, 0.6676, 0.9993], ["Si", 0.8305, 0.1653, 0.0011], ["C", 0.1677, 0.6714, 0.0137], ["C", 0.3324, 0.0047, 0.0127], ["C", 0.1661, 0.1698, 0.012], ["C", 0.33, 0.5034, 0.012], ["C", 0.5039, 0.8424, 0.0136], ["C", 0.5025, 0.3386, 0.0112], ["C", 0.6655, 0.6667, 0.0128], ["C", 0.8355, 0.0014, 0.0134], ["C", 0.6653, 0.1701, 0.0133], ["C", 0.8331, 0.5027, 0.0136], ["C", 0.9993, 0.8358, 0.0122], ["C", 0.9982, 0.3336, 0.0139], ["Si", 0.167, 0.6677, 0.0527], ["Si", 0.333, 0.0012, 0.052], ["Si", 0.1665, 0.1671, 0.0514], ["Si", 0.3325, 0.4998, 0.0518], ["Si", 0.5008, 0.8353, 0.0527], ["Si", 0.5004, 0.3343, 0.0513], ["Si", 0.6664, 0.666, 0.0522], ["Si", 0.8344, 0.0007, 0.0524], ["Si", 0.6666, 0.1672, 0.0525], ["Si", 0.8326, 0.5003, 0.0526], ["Si", 0.9999, 0.8342, 0.0518], ["Si", 0.9996, 0.3323, 0.0527], ["C", 0.1667, 0.5, 0.0654], ["C", 0.3333, 0.8333, 0.0654], ["C", 0.1667, 1.0, 0.0654], ["C", 0.3333, 0.3333, 0.0654], ["C", 0.5, 0.6667, 0.0654], ["C", 0.5, 0.1667, 0.0654], ["C", 0.6667, 0.5, 0.0654], ["C", 0.8333, 0.8333, 0.0654], ["C", 0.6667, 1.0, 0.0654], ["C", 0.8333, 0.3333, 0.0654], ["C", 0.0, 0.6667, 0.0654], ["C", 0.0, 0.1667, 0.0654], ["Si", 0.1667, 0.5, 0.1049], ["Si", 0.3333, 0.8333, 0.1049], ["Si", 0.1667, 1.0, 0.1049], ["Si", 0.3333, 0.3333, 0.1049], ["Si", 0.5, 0.6667, 0.1049], ["Si", 0.5, 0.1667, 0.1049], ["Si", 0.6667, 0.5, 0.1049], ["Si", 0.8333, 0.8333, 0.1049], ["Si", 0.6667, 1.0, 0.1049], ["Si", 0.8333, 0.3333, 0.1049], ["Si", 0.0, 0.6667, 0.1049], ["Si", 0.0, 0.1667, 0.1049], ["C", 0.1667, 0.6667, 0.118], ["C", 0.3333, 0.0, 0.118], ["C", 0.1667, 0.1667, 0.118], ["C", 0.3333, 0.5, 0.118], ["C", 0.5, 0.8333, 0.118], ["C", 0.5, 0.3333, 0.118], ["C", 0.6667, 0.6667, 0.118], ["C", 0.8333, 0.0, 0.118], ["C", 0.6667, 0.1667, 0.118], ["C", 0.8333, 0.5, 0.118], ["C", 0.0, 0.8333, 0.118], ["C", 0.0, 0.3333, 0.118], ["Si", 0.1667, 0.6667, 0.1573], ["Si", 0.3333, 0.0, 0.1573], ["Si", 0.1667, 0.1667, 0.1573], ["Si", 0.3333, 0.5, 0.1573], ["Si", 0.5, 0.8333, 0.1573], ["Si", 0.5, 0.3333, 0.1573], ["Si", 0.6667, 0.6667, 0.1573], ["Si", 0.8333, 0.0, 0.1573], ["Si", 0.6667, 0.1667, 0.1573], ["Si", 0.8333, 0.5, 0.1573], ["Si", 0.0, 0.8333, 0.1573], ["Si", 0.0, 0.3333, 0.1573], ["C", 1.0, 0.5, 0.1703], ["C", 0.1667, 0.8333, 0.1703], ["C", 0.0, 0.0, 0.1703], ["C", 0.1667, 0.3333, 0.1703], ["C", 0.3333, 0.6667, 0.1703], ["C", 0.3333, 0.1667, 0.1703], ["C", 0.5, 0.5, 0.1703], ["C", 0.6667, 0.8333, 0.1703], ["C", 0.5, 1.0, 0.1703], ["C", 0.6667, 0.3333, 0.1703], ["C", 0.8333, 0.6667, 0.1703], ["C", 0.8333, 0.1667, 0.1703], ["Si", 1.0, 0.5, 0.2097], ["Si", 0.1667, 0.8333, 0.2097], ["Si", 0.0, 0.0, 0.2097], ["Si", 0.1667, 0.3333, 0.2097], ["Si", 0.3333, 0.6667, 0.2097], ["Si", 0.3333, 0.1667, 0.2097], ["Si", 0.5, 0.5, 0.2097], ["Si", 0.6667, 0.8333, 0.2097], ["Si", 0.5, 1.0, 0.2097], ["Si", 0.6667, 0.3333, 0.2097], ["Si", 0.8333, 0.6667, 0.2097], ["Si", 0.8333, 0.1667, 0.2097], ["C", 0.1667, 0.6667, 0.2228], ["C", 0.3333, 0.0, 0.2228], ["C", 0.1667, 0.1667, 0.2228], ["C", 0.3333, 0.5, 0.2228], ["C", 0.5, 0.8333, 0.2228], ["C", 0.5, 0.3333, 0.2228], ["C", 0.6667, 0.6667, 0.2228], ["C", 0.8333, 0.0, 0.2228], ["C", 0.6667, 0.1667, 0.2228], ["C", 0.8333, 0.5, 0.2228], ["C", 0.0, 0.8333, 0.2228], ["C", 0.0, 0.3333, 0.2228], ["H", 0.1667, 0.6667, 0.2451], ["H", 0.3333, 0.0, 0.2451], ["H", 0.1667, 0.1667, 0.2451], ["H", 0.3333, 0.5, 0.2451], ["H", 0.5, 0.8333, 0.2451], ["H", 0.5, 0.3333, 0.2451], ["H", 0.6667, 0.6667, 0.2451], ["H", 0.8333, 0.0, 0.2451], ["H", 0.6667, 0.1667, 0.2451], ["H", 0.8333, 0.5, 0.2451], ["H", 0.0, 0.8333, 0.2451], ["H", 0.0, 0.3333, 0.2451], ["O", 0.3454, 0.4954, 0.8999], ["O", 0.5912, 0.604, 0.7353], ["O", 0.3758, 0.3324, 0.6574], ["N", 0.1631, 0.6612, 0.797], ["N", 0.4005, 0.9592, 0.6628], ["O", 0.5678, 0.8681, 0.7182], ["O", 0.6881, 0.3377, 0.9645], ["N", 0.4272, 0.6509, 0.6681], ["Y", 0.6974, 0.8087, 0.8199], ["Y", 0.1547, 0.7593, 0.8733], ["O", 0.1949, 0.868, 0.7128], ["Y", 0.2776, 0.9339, 0.7568], ["Y", 0.4818, 0.729, 0.8769], ["N", 0.2722, 0.6528, 0.8547], ["O", 0.6655, 0.3541, 0.6049], ["Y", 0.6448, 0.0953, 0.7475], ["Y", 0.4211, 0.3821, 0.8739], ["O", 0.762, 0.3187, 0.7599], ["Y", 0.3182, 0.0025, 0.9349], ["O", 0.6315, 0.4606, 0.8997], ["O", 0.3475, 0.199, 0.9071], ["Y", 0.1916, 0.7168, 0.6321], ["O", 0.1409, 0.5127, 0.7069], ["O", 0.3663, 0.8473, 0.9106], ["Y", 0.1869, 0.1599, 0.632], ["Y", 0.9171, 0.3627, 0.6917], ["N", 0.9344, 0.6445, 0.7471], ["Y", 0.7982, 0.6342, 0.8745], ["O", 0.8715, 0.8542, 0.7143], ["Y", 0.956, 0.0584, 0.6901], ["Y", 0.8884, 0.8213, 0.762], ["O", 0.4642, 0.6855, 0.8029], ["Y", 0.5262, 0.1642, 0.6336], ["O", 0.3567, 0.172, 0.6047], ["O", 0.3072, 0.7365, 0.744], ["Y", 0.1424, 0.1678, 0.9328], ["O", 0.1718, 0.8355, 0.9655], ["Y", 0.9741, 0.726, 0.6997], ["Y", 0.9285, 0.303, 0.9423], ["O", 0.4987, 0.0217, 0.9653], ["Y", 0.823, 0.5073, 0.6382], ["O", 0.3462, 0.6788, 0.607], ["O", 0.5939, 0.9127, 0.8475], ["Y", 0.1185, 0.4308, 0.8773], ["O", 0.7917, 0.4715, 0.6979], ["Y", 0.5402, 0.8781, 0.9403], ["Y", 0.2541, 0.5123, 0.8138], ["Y", 0.2616, 0.4134, 0.687], ["O", 0.759, 0.932, 0.664], ["O", 0.998, 0.4986, 0.9689], ["Y", 0.8297, 0.8307, 0.936], ["N", 0.5538, 0.0259, 0.606], ["O", 0.4847, 0.5119, 0.9638], ["O", 0.7045, 0.6296, 0.6564], ["O", 0.455, 0.104, 0.7296], ["O", 0.8341, 0.6623, 0.9649], ["O", 0.8987, 0.9839, 0.8434], ["Y", 0.6456, 0.7345, 0.6953], ["O", 0.188, 0.3493, 0.6064], ["N", 0.9936, 0.0027, 0.9616], ["N", 0.651, 0.7914, 0.6085], ["O", 0.5882, 0.6169, 0.8553], ["Y", 0.8053, 0.0403, 0.8762], ["Y", 0.0973, 0.5557, 0.7536], ["O", 0.3554, 0.7077, 0.9675], ["Y", 0.5102, 0.7376, 0.7583], ["O", 0.6722, 0.8327, 0.9676], ["N", 0.001, 0.4985, 0.6094], ["O", 0.4758, 0.9693, 0.78], ["Y", 0.8615, 0.848, 0.6326], ["Y", 0.5326, 0.3654, 0.9398], ["Y", 0.298, 0.0696, 0.691], ["O", 0.2336, 0.353, 0.8477], ["N", 0.9465, 0.5646, 0.857], ["Y", 0.0864, 0.199, 0.7522], ["Y", 0.7097, 0.4628, 0.7385], ["O", 0.7259, 0.89, 0.775], ["Y", 0.0722, 0.9721, 0.821], ["O", 0.0551, 0.2792, 0.6633], ["N", 0.9805, 0.2168, 0.9044], ["Y", 0.3793, 0.8495, 0.8196], ["Y", 0.3484, 0.7818, 0.699], ["O", 0.8432, 0.668, 0.6049], ["O", 0.0241, 0.625, 0.6636], ["N", 0.1088, 0.0186, 0.7737], ["Y", 0.0134, 0.6608, 0.9393], ["O", 0.7841, 0.2844, 0.6509], ["N", 0.3347, 0.1772, 0.9622], ["Y", 0.9399, 0.5882, 0.8111], ["O", 0.2337, 0.923, 0.84], ["O", 0.165, 0.8535, 0.6047], ["Y", 0.558, 0.883, 0.6397], ["N", 0.0814, 0.9831, 0.6644], ["Y", 0.9525, 0.2759, 0.6232], ["Y", 0.2837, 0.5283, 0.9409], ["O", 0.8967, 0.1872, 0.7222], ["N", 0.9841, 0.7867, 0.9053], ["O", 0.0916, 0.5229, 0.9182], ["N", 0.9799, 0.0512, 0.6064], ["O", 0.1658, 0.4004, 0.7727], ["N", 0.1385, 0.3306, 0.9623], ["Y", 0.4946, 0.554, 0.6333], ["N", 0.6788, 0.8669, 0.9069], ["O", 0.1918, 0.2125, 0.7125], ["N", 0.8786, 0.7571, 0.8095]]}, "structure_after_r2scan": {"lattice_angstrom": [[9.228, 5.328, 0.0], [-9.228, 5.328, 0.0], [0.0, 0.0, 48.024]], "sites_fractional": [["Si", 0.9999, 0.4968, 0.5746], ["Si", 0.1694, 0.8461, 0.5704], ["Si", 0.9911, 0.0023, 0.5728], ["Si", 0.1803, 0.3325, 0.5733], ["Si", 0.3298, 0.6728, 0.5729], ["Si", 0.3457, 0.1704, 0.5714], ["Si", 0.5157, 0.5273, 0.5707], ["Si", 0.6525, 0.8098, 0.5712], ["Si", 0.5141, 0.9977, 0.572], ["Si", 0.6692, 0.3396, 0.5717], ["Si", 0.8431, 0.6646, 0.5699], ["Si", 0.8284, 0.1612, 0.5632], ["C", 0.1633, 0.6693, 0.5593], ["C", 0.3447, 0.0039, 0.558], ["C", 0.171, 0.1647, 0.5591], ["C", 0.3356, 0.5062, 0.5595], ["C", 0.4983, 0.8283, 0.5572], ["C", 0.5047, 0.3455, 0.5592], ["C", 0.6809, 0.6693, 0.5545], ["C", 0.8224, 0.9906, 0.5576], ["C", 0.6674, 0.1721, 0.5569], ["C", 0.8375, 0.497, 0.5576], ["C", 0.0007, 0.8392, 0.5576], ["C", 0.0049, 0.3288, 0.5601], ["Si", 0.1655, 0.6674, 0.5194], ["Si", 0.3354, 0.0, 0.5187], ["Si", 0.1675, 0.1655, 0.5192], ["Si", 0.3342, 0.501, 0.5191], ["Si", 0.4989, 0.832, 0.5184], ["Si", 0.501, 0.3372, 0.5189], ["Si", 0.669, 0.6666, 0.517], ["Si", 0.8304, 0.9965, 0.5177], ["Si", 0.6659, 0.1677, 0.5175], ["Si", 0.8343, 0.4996, 0.5186], ["Si", 0.9999, 0.8346, 0.5186], ["Si", 0.0011, 0.3329, 0.5185], ["C", 0.1667, 0.5, 0.5052], ["C", 0.3333, 0.8333, 0.5052], ["C", 0.1667, 1.0, 0.5052], ["C", 0.3333, 0.3333, 0.5052], ["C", 0.5, 0.6667, 0.5052], ["C", 0.5, 0.1667, 0.5052], ["C", 0.6667, 0.5, 0.5052], ["C", 0.8333, 0.8333, 0.5052], ["C", 0.6667, 1.0, 0.5052], ["C", 0.8333, 0.3333, 0.5052], ["C", 0.0, 0.6667, 0.5052], ["C", 0.0, 0.1667, 0.5052], ["Si", 0.1667, 0.5, 0.4658], ["Si", 0.3333, 0.8333, 0.4658], ["Si", 0.1667, 1.0, 0.4658], ["Si", 0.3333, 0.3333, 0.4658], ["Si", 0.5, 0.6667, 0.4658], ["Si", 0.5, 0.1667, 0.4658], ["Si", 0.6667, 0.5, 0.4658], ["Si", 0.8333, 0.8333, 0.4658], ["Si", 0.6667, 1.0, 0.4658], ["Si", 0.8333, 0.3333, 0.4658], ["Si", 0.0, 0.6667, 0.4658], ["Si", 0.0, 0.1667, 0.4658], ["C", 0.1667, 0.6667, 0.4526], ["C", 0.3333, 0.0, 0.4526], ["C", 0.1667, 0.1667, 0.4526], ["C", 0.3333, 0.5, 0.4526], ["C", 0.5, 0.8333, 0.4526], ["C", 0.5, 0.3333, 0.4526], ["C", 0.6667, 0.6667, 0.4526], ["C", 0.8333, 0.0, 0.4526], ["C", 0.6667, 0.1667, 0.4526], ["C", 0.8333, 0.5, 0.4526], ["C", 0.0, 0.8333, 0.4526], ["C", 0.0, 0.3333, 0.4526], ["Si", 0.1667, 0.6667, 0.4133], ["Si", 0.3333, 0.0, 0.4133], ["Si", 0.1667, 0.1667, 0.4133], ["Si", 0.3333, 0.5, 0.4133], ["Si", 0.5, 0.8333, 0.4133], ["Si", 0.5, 0.3333, 0.4133], ["Si", 0.6667, 0.6667, 0.4133], ["Si", 0.8333, 0.0, 0.4133], ["Si", 0.6667, 0.1667, 0.4133], ["Si", 0.8333, 0.5, 0.4133], ["Si", 0.0, 0.8333, 0.4133], ["Si", 0.0, 0.3333, 0.4133], ["C", 1.0, 0.5, 0.4004], ["C", 0.1667, 0.8333, 0.4004], ["C", 0.0, 0.0, 0.4004], ["C", 0.1667, 0.3333, 0.4004], ["C", 0.3333, 0.6667, 0.4004], ["C", 0.3333, 0.1667, 0.4004], ["C", 0.5, 0.5, 0.4004], ["C", 0.6667, 0.8333, 0.4004], ["C", 0.5, 1.0, 0.4004], ["C", 0.6667, 0.3333, 0.4004], ["C", 0.8333, 0.6667, 0.4004], ["C", 0.8333, 0.1667, 0.4004], ["Si", 1.0, 0.5, 0.3609], ["Si", 0.1667, 0.8333, 0.3609], ["Si", 0.0, 0.0, 0.3609], ["Si", 0.1667, 0.3333, 0.3609], ["Si", 0.3333, 0.6667, 0.3609], ["Si", 0.3333, 0.1667, 0.3609], ["Si", 0.5, 0.5, 0.3609], ["Si", 0.6667, 0.8333, 0.3609], ["Si", 0.5, 1.0, 0.3609], ["Si", 0.6667, 0.3333, 0.3609], ["Si", 0.8333, 0.6667, 0.3609], ["Si", 0.8333, 0.1667, 0.3609], ["C", 0.1667, 0.6667, 0.3478], ["C", 0.3333, 0.0, 0.3478], ["C", 0.1667, 0.1667, 0.3478], ["C", 0.3333, 0.5, 0.3478], ["C", 0.5, 0.8333, 0.3478], ["C", 0.5, 0.3333, 0.3478], ["C", 0.6667, 0.6667, 0.3478], ["C", 0.8333, 0.0, 0.3478], ["C", 0.6667, 0.1667, 0.3478], ["C", 0.8333, 0.5, 0.3478], ["C", 0.0, 0.8333, 0.3478], ["C", 0.0, 0.3333, 0.3478], ["H", 0.1667, 0.6667, 0.3255], ["H", 0.3333, 0.0, 0.3255], ["H", 0.1667, 0.1667, 0.3255], ["H", 0.3333, 0.5, 0.3255], ["H", 0.5, 0.8333, 0.3255], ["H", 0.5, 0.3333, 0.3255], ["H", 0.6667, 0.6667, 0.3255], ["H", 0.8333, 0.0, 0.3255], ["H", 0.6667, 0.1667, 0.3255], ["H", 0.8333, 0.5, 0.3255], ["H", 0.0, 0.8333, 0.3255], ["H", 0.0, 0.3333, 0.3255], ["Si", 0.9986, 0.5018, 0.0023], ["Si", 0.1654, 0.8355, 0.0006], ["Si", 0.0003, 0.997, 0.9955], ["Si", 0.1551, 0.3268, 0.9973], ["Si", 0.3332, 0.671, 0.0012], ["Si", 0.3325, 0.1726, 0.9965], ["Si", 0.4954, 0.5061, 0.9986], ["Si", 0.6645, 0.8345, 0.0004], ["Si", 0.4962, 0.0019, 0.999], ["Si", 0.6735, 0.3359, 0.9988], ["Si", 0.8305, 0.6651, 0.9997], ["Si", 0.8322, 0.1647, 0.0087], ["C", 0.1663, 0.6689, 0.0139], ["C", 0.3329, 0.0044, 0.0123], ["C", 0.1638, 0.1659, 0.0112], ["C", 0.3261, 0.4979, 0.0121], ["C", 0.5001, 0.8377, 0.0134], ["C", 0.5033, 0.3381, 0.0108], ["C", 0.6646, 0.6681, 0.0128], ["C", 0.8349, 0.9991, 0.0127], ["C", 0.6646, 0.166, 0.0129], ["C", 0.8321, 0.5007, 0.0139], ["C", 0.9972, 0.8328, 0.0126], ["C", 0.9973, 0.3332, 0.0143], ["Si", 0.1666, 0.6676, 0.0527], ["Si", 0.3328, 0.0008, 0.0517], ["Si", 0.1665, 0.1661, 0.051], ["Si", 0.3318, 0.4985, 0.0517], ["Si", 0.4995, 0.8339, 0.0524], ["Si", 0.5007, 0.3348, 0.0511], ["Si", 0.6658, 0.6662, 0.052], ["Si", 0.8345, 0.9991, 0.0529], ["Si", 0.6653, 0.1664, 0.0532], ["Si", 0.8325, 0.5006, 0.0526], ["Si", 0.9999, 0.8338, 0.0517], ["Si", 0.0006, 0.3337, 0.0536], ["C", 0.1667, 0.5, 0.0654], ["C", 0.3333, 0.8333, 0.0654], ["C", 0.1667, 1.0, 0.0654], ["C", 0.3333, 0.3333, 0.0654], ["C", 0.5, 0.6667, 0.0654], ["C", 0.5, 0.1667, 0.0654], ["C", 0.6667, 0.5, 0.0654], ["C", 0.8333, 0.8333, 0.0654], ["C", 0.6667, 1.0, 0.0654], ["C", 0.8333, 0.3333, 0.0654], ["C", 0.0, 0.6667, 0.0654], ["C", 0.0, 0.1667, 0.0654], ["Si", 0.1667, 0.5, 0.1049], ["Si", 0.3333, 0.8333, 0.1049], ["Si", 0.1667, 1.0, 0.1049], ["Si", 0.3333, 0.3333, 0.1049], ["Si", 0.5, 0.6667, 0.1049], ["Si", 0.5, 0.1667, 0.1049], ["Si", 0.6667, 0.5, 0.1049], ["Si", 0.8333, 0.8333, 0.1049], ["Si", 0.6667, 1.0, 0.1049], ["Si", 0.8333, 0.3333, 0.1049], ["Si", 0.0, 0.6667, 0.1049], ["Si", 0.0, 0.1667, 0.1049], ["C", 0.1667, 0.6667, 0.118], ["C", 0.3333, 0.0, 0.118], ["C", 0.1667, 0.1667, 0.118], ["C", 0.3333, 0.5, 0.118], ["C", 0.5, 0.8333, 0.118], ["C", 0.5, 0.3333, 0.118], ["C", 0.6667, 0.6667, 0.118], ["C", 0.8333, 0.0, 0.118], ["C", 0.6667, 0.1667, 0.118], ["C", 0.8333, 0.5, 0.118], ["C", 0.0, 0.8333, 0.118], ["C", 0.0, 0.3333, 0.118], ["Si", 0.1667, 0.6667, 0.1573], ["Si", 0.3333, 0.0, 0.1573], ["Si", 0.1667, 0.1667, 0.1573], ["Si", 0.3333, 0.5, 0.1573], ["Si", 0.5, 0.8333, 0.1573], ["Si", 0.5, 0.3333, 0.1573], ["Si", 0.6667, 0.6667, 0.1573], ["Si", 0.8333, 0.0, 0.1573], ["Si", 0.6667, 0.1667, 0.1573], ["Si", 0.8333, 0.5, 0.1573], ["Si", 0.0, 0.8333, 0.1573], ["Si", 0.0, 0.3333, 0.1573], ["C", 1.0, 0.5, 0.1703], ["C", 0.1667, 0.8333, 0.1703], ["C", 0.0, 0.0, 0.1703], ["C", 0.1667, 0.3333, 0.1703], ["C", 0.3333, 0.6667, 0.1703], ["C", 0.3333, 0.1667, 0.1703], ["C", 0.5, 0.5, 0.1703], ["C", 0.6667, 0.8333, 0.1703], ["C", 0.5, 1.0, 0.1703], ["C", 0.6667, 0.3333, 0.1703], ["C", 0.8333, 0.6667, 0.1703], ["C", 0.8333, 0.1667, 0.1703], ["Si", 1.0, 0.5, 0.2097], ["Si", 0.1667, 0.8333, 0.2097], ["Si", 0.0, 0.0, 0.2097], ["Si", 0.1667, 0.3333, 0.2097], ["Si", 0.3333, 0.6667, 0.2097], ["Si", 0.3333, 0.1667, 0.2097], ["Si", 0.5, 0.5, 0.2097], ["Si", 0.6667, 0.8333, 0.2097], ["Si", 0.5, 1.0, 0.2097], ["Si", 0.6667, 0.3333, 0.2097], ["Si", 0.8333, 0.6667, 0.2097], ["Si", 0.8333, 0.1667, 0.2097], ["C", 0.1667, 0.6667, 0.2228], ["C", 0.3333, 0.0, 0.2228], ["C", 0.1667, 0.1667, 0.2228], ["C", 0.3333, 0.5, 0.2228], ["C", 0.5, 0.8333, 0.2228], ["C", 0.5, 0.3333, 0.2228], ["C", 0.6667, 0.6667, 0.2228], ["C", 0.8333, 0.0, 0.2228], ["C", 0.6667, 0.1667, 0.2228], ["C", 0.8333, 0.5, 0.2228], ["C", 0.0, 0.8333, 0.2228], ["C", 0.0, 0.3333, 0.2228], ["H", 0.1667, 0.6667, 0.2451], ["H", 0.3333, 0.0, 0.2451], ["H", 0.1667, 0.1667, 0.2451], ["H", 0.3333, 0.5, 0.2451], ["H", 0.5, 0.8333, 0.2451], ["H", 0.5, 0.3333, 0.2451], ["H", 0.6667, 0.6667, 0.2451], ["H", 0.8333, 0.0, 0.2451], ["H", 0.6667, 0.1667, 0.2451], ["H", 0.8333, 0.5, 0.2451], ["H", 0.0, 0.8333, 0.2451], ["H", 0.0, 0.3333, 0.2451], ["O", 0.3208, 0.4247, 0.9055], ["O", 0.5654, 0.5414, 0.7355], ["O", 0.3431, 0.239, 0.6607], ["N", 0.1399, 0.5643, 0.7979], ["N", 0.3749, 0.9078, 0.6581], ["O", 0.5217, 0.7909, 0.7171], ["O", 0.6924, 0.3275, 0.9648], ["N", 0.3921, 0.5633, 0.6689], ["Y", 0.6721, 0.7579, 0.8183], ["Y", 0.1315, 0.7107, 0.8775], ["O", 0.1766, 0.8108, 0.711], ["Y", 0.2492, 0.8647, 0.755], ["Y", 0.4606, 0.6556, 0.8759], ["N", 0.2478, 0.6056, 0.8593], ["O", 0.661, 0.3362, 0.6058], ["Y", 0.6196, 0.016, 0.7454], ["Y", 0.3704, 0.3062, 0.8756], ["O", 0.7573, 0.2531, 0.7494], ["Y", 0.3049, 0.9976, 0.936], ["O", 0.581, 0.3605, 0.9], ["O", 0.2585, 0.1103, 0.9028], ["Y", 0.1665, 0.7271, 0.6332], ["O", 0.104, 0.4273, 0.7091], ["O", 0.3014, 0.8047, 0.9155], ["Y", 0.1648, 0.0684, 0.6298], ["Y", 0.8784, 0.2883, 0.695], ["N", 0.914, 0.5866, 0.7475], ["Y", 0.7552, 0.5409, 0.8764], ["O", 0.8409, 0.7921, 0.7137], ["Y", 0.9248, 0.9872, 0.6876], ["Y", 0.8563, 0.7545, 0.7619], ["O", 0.4372, 0.6136, 0.8034], ["Y", 0.532, 0.1352, 0.6334], ["O", 0.3697, 0.1747, 0.6053], ["O", 0.2622, 0.6586, 0.7431], ["Y", 0.1158, 0.1556, 0.9308], ["O", 0.1665, 0.8336, 0.9666], ["Y", 0.9527, 0.6731, 0.6993], ["Y", 0.8998, 0.2955, 0.9402], ["O", 0.4997, 0.0125, 0.9645], ["Y", 0.8228, 0.471, 0.6392], ["O", 0.3232, 0.6914, 0.6068], ["O", 0.5585, 0.8446, 0.8469], ["Y", 0.0627, 0.3851, 0.8742], ["O", 0.7738, 0.4249, 0.6964], ["Y", 0.5112, 0.85, 0.9387], ["Y", 0.2278, 0.4242, 0.8109], ["Y", 0.2263, 0.3344, 0.6884], ["O", 0.7138, 0.8618, 0.6623], ["O", 0.997, 0.4925, 0.9689], ["Y", 0.8082, 0.8059, 0.9351], ["N", 0.5686, 0.0024, 0.6056], ["O", 0.487, 0.5192, 0.9645], ["O", 0.6777, 0.5683, 0.6545], ["O", 0.4322, 0.039, 0.7289], ["O", 0.8248, 0.651, 0.9656], ["O", 0.8636, 0.946, 0.841], ["Y", 0.6121, 0.6691, 0.695], ["O", 0.1939, 0.3271, 0.6077], ["N", 0.9875, 0.982, 0.9603], ["N", 0.5858, 0.6872, 0.6022], ["O", 0.5539, 0.5349, 0.8572], ["Y", 0.763, 0.989, 0.8746], ["Y", 0.0545, 0.4727, 0.7552], ["O", 0.3435, 0.6885, 0.9673], ["Y", 0.4711, 0.6691, 0.7582], ["O", 0.6674, 0.8424, 0.9667], ["N", 0.9953, 0.4762, 0.6096], ["O", 0.4405, 0.8848, 0.7783], ["Y", 0.8227, 0.7934, 0.6314], ["Y", 0.5355, 0.3705, 0.9429], ["Y", 0.2919, 0.0201, 0.6916], ["O", 0.1911, 0.2926, 0.8491], ["N", 0.9237, 0.4917, 0.8597], ["Y", 0.0489, 0.1176, 0.7501], ["Y", 0.6929, 0.4067, 0.7376], ["O", 0.6916, 0.831, 0.7731], ["Y", 0.0352, 0.9226, 0.8201], ["O", 0.0235, 0.2143, 0.6651], ["N", 0.9277, 0.1738, 0.9055], ["Y", 0.3418, 0.7617, 0.8197], ["Y", 0.2945, 0.6874, 0.6985], ["O", 0.8522, 0.6511, 0.6038], ["O", 0.0299, 0.5843, 0.6659], ["N", 0.0786, 0.9498, 0.773], ["Y", 0.0136, 0.6571, 0.9404], ["O", 0.7748, 0.2468, 0.6508], ["N", 0.3372, 0.1844, 0.9611], ["Y", 0.9672, 0.5862, 0.8173], ["O", 0.1572, 0.8117, 0.8353], ["O", 0.1661, 0.8786, 0.6037], ["Y", 0.5119, 0.8179, 0.6364], ["N", 0.034, 0.8885, 0.6606], ["Y", 0.962, 0.2519, 0.6244], ["Y", 0.2541, 0.5102, 0.9392], ["O", 0.8585, 0.0961, 0.7207], ["N", 0.9202, 0.7121, 0.9052], ["O", 0.0582, 0.4908, 0.9165], ["N", 0.9588, 0.0164, 0.6074], ["O", 0.1401, 0.3186, 0.7709], ["N", 0.1143, 0.3162, 0.9622], ["Y", 0.458, 0.461, 0.6361], ["N", 0.6373, 0.8151, 0.906], ["O", 0.156, 0.1258, 0.7108], ["N", 0.8494, 0.709, 0.8094]]}, "definitions": "The barrier for holes is the channel's valence edge less the insulator's, and that for electrons is the insulator's conduction edge less the channel's. By our own rule, the glass's valence edge passes over one filled level for every 20 anions, which in oxides usually puts it 0.2 to 0.7 eV under the highest, and with nitrogen can put it further. Its conduction edge passes over up to as many empty levels that are spread over fewer than ten atoms.", "run_times": ["r²SCAN and HSE06 on the channel's crystal (8 atoms): 8 s on 16 vCPUs (Intel Xeon).", "melt, quench and vibrations of the glass with PET-MAD, 6 runs (99 atoms): 997 to 1,136 s each on 4 vCPUs (Intel Xeon).", "r²SCAN relaxation of the glass in the DFT code, 6 runs (99 atoms): 90 to 743 s each on 16 vCPUs (AMD EPYC).", "levels of the glass in the DFT code, once with HSE06 and twice with dielectric-dependent PBE0, 6 runs (99 atoms): 201 to 365 s each on 16 vCPUs (AMD EPYC).", "melt and quench of the insulator on the channel with PET-MAD, 10 runs (273 atoms): 722 to 1,572 s each on 16 vCPUs (AMD EPYC, Intel Xeon).", "r²SCAN relaxation of the stack in the DFT code, 10 runs (369 atoms): 223 to 718 s each on 16 vCPUs (AMD EPYC, Intel Xeon)."]}